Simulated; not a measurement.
{"formula": "Na2Pb3USe6", "space_group": "C2/m", "property": "effective masses", "method": {"name": "r²SCAN+rVV10 without spin–orbit coupling or phonons, as the bare bands' conductivity masses, averaged over each edge's carriers at 300 K", "program": "The DFT code and BoltzTraP2 26.3.1"}, "notes": ["A carrier's mass is the harmonic mean over directions.", "The distance to the next band is the least at one k-point, among the states within 0.1 eV of the edge.", "The moments are held in their order, which a real crystal may have lost at 300 K. Another order, even of nearly the same energy, can halve or double a heavy mass.", "In reality an actinide's 5f bands are much changed by spin–orbit coupling and by correlation, which are left out, so the figures for any edge that is made of them are only a rough guide.", "The remaining notes are on the crystal's structure and ground state.", "A partly filled 5f shell has several states in r²SCAN, and a calculation can end in one that is up to 0.1 eV per atom above the lowest, with another gap and another ranking of the magnetic orders.", "The ground state's moments on uranium are the spins alone, without the orbital moments that spin–orbit coupling brings. The real moments on uranium, and their order, may be quite different, or they may vanish.", "r²SCAN puts the filled 5f levels of uranium too high and the empty ones too low, so the real gap may be much wider than r²SCAN's.", "With spin–orbit coupling a gap in r²SCAN+rVV10 is usually too narrow, so it needn't be nearer the real one than the gap without.", "r²SCAN+rVV10 can choose the wrong magnetic order, or give one to a crystal that really has none."], "caution": "Some of these results are doubtful; see the notes after them.", "structure": {"cell": {"a": 7.366, "b": 12.681, "c": 7.465, "beta": 108.91}, "sites": [["Na", "4g", 0, 0.1667, 0], ["Pb", "2c", 0, 0, 0.5], ["Pb", "4h", 0, 0.3346, 0.5], ["U", "2b", 0, 0.5, 0], ["Se", "4i", 0.2646, 0, 0.2465], ["Se", "8j", 0.235, 0.3429, 0.2315]], "relaxed_in": "r²SCAN+rVV10", "starting_structure": "a calculated one from the Alexandria database"}, "values": {"electron_mass_mₑ": 12, "electron_masses_by_direction_mₑ": {"along b": 7.5, "at 16° from [101]": 13, "at 15° from [10−1]": 28}, "electron_density_of_states_mass_mₑ": 11, "effective_density_of_conduction_states_at_300_K_per_cm3": 9.7e+20, "distance_to_the_next_conduction_band_of_its_spin_eV": 0.01, "hole_mass_mₑ": 1.6, "hole_masses_by_direction_mₑ": {"along [10−1]": 1.2, "along [101]": 1.7, "along b": 2.5}, "hole_density_of_states_mass_mₑ": 1.2, "effective_density_of_valence_states_at_300_K_per_cm3": 3.3e+19, "distance_to_the_next_valence_band_of_its_spin_eV": 0.09}, "ground_state": {"method": "r²SCAN+rVV10", "program": "dft", "energy_above_hull_meV_per_atom": 13, "magnetic_order": "antiferromagnetic", "kind_of_order_is_decided_in_this_method": false}, "notes_on_the_results": {"notes": ["The gap of these bands, 0.88 eV, is well under HSE06's, 1.95, so their edges may be other states than the real ones, or have other shapes.", "The magnetic cell is twice as large as the crystal's primitive cell. That folds the bands, so the next band can be the same one, brought from another wavevector.", "The remaining notes are on the crystal's structure and ground state.", "The magnetic order is undecided, since the lowest states are too close to rank with confidence. The spins lie 7.3 Å or more apart and hardly couple, so they would be paramagnetic at all but the lowest temperatures.", "The gap depends on the order: in r²SCAN+rVV10 and on the same k-points, another state, with a net moment of 2.0 μB per formula unit, has a gap that is 0.24 eV narrower.", "The ground state's band edges weren't searched for again with spin–orbit coupling, so its gap with that may be too wide."], "on_the_method": {"known_error": "We have no test on magnets or on bands as narrow as its electrons', whose masses depend strongly on the functional, and whose real carriers often hop as small polarons."}}, "run_times": {"this_property": ["r²SCAN+rVV10 single point with band energies, 6 runs (24 atoms, 75 k-points, spin-polarised): from 47 s (bands at 1 k-point) to 6.8 min (bands at 208 k-points) on 16 vCPUs (Intel Xeon), summing to 20 min.", "BoltzTraP2, band interpolation and Boltzmann transport (24 atoms, 10 bands, 254 irreducible k-points): 3 s on 4 vCPUs (AMD EPYC).", "Together these used 5.2 vCPU-hours."]}}